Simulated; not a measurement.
{"formula": "BaMg6In4", "space_group": "P-6m2", "property": "optical response and colour of a metal", "method": {"name": "r²SCAN", "program": "dft", "known_error": "In our tests on 21 metals, its reflectance near 633 nm missed the measured one by 4 percentage points in the median, but by 19 to 28 in copper, TiN and AuAl₂, and in an earlier test by 38 in VN."}, "notes": ["The spectrum is that of independent particles, without local fields or spin–orbit coupling. The free electrons' damping isn't calculated, but taken as 0.1 eV. The transitions between bands are smeared by 0.1 eV, and their lifetimes, which would smooth peaks and dips, are left out.", "A reflectance is a flat surface's at normal incidence, and the colour is that of its mirror reflection in daylight. They and ε are means over polarisations. The film is free-standing and has that mean ε, and the sunlight is AM1.5G. The sphere is far smaller than the wavelength, and a value for a range is a mean over photon energy.", "The lowest plasmon is taken as the first energy at which ε₁ rises through zero with an ε₂ under 2, or under 5 if that zero is sharp. The strongest peak of energy loss can lie far higher. Over 8 eV ε₁ often grazes zero, so the plasmon can be many eV wide, and another zero could have counted. Its energy hasn't been tested against measurement."], "values": {"unscreened_plasma_energy_of_free_electrons_eV": 3.77, "least_unscreened_plasma_energy_over_polarisations_eV": 3.58, "polarisation_of_plasmon_and_onset": "along c", "lowest_plasmon_eV": 10.95, "interband_onset_eV": null, "reflectance_percent": {"450 nm": 72, "550 nm": 70, "633 nm": 71, "650 nm": 70}, "permittivity_at_633_nm": {"ε1": -14, "ε2": 35}, "interband_ε2": {"0.5 eV": 59, "0.75 eV": 54, "1 eV": 45, "1.25 eV": 40, "1.5 eV": 35, "2 eV": 33, "3 eV": 11, "5 eV": 2.2}, "plasmonic_quality_−ε1/ε2_at_633_nm": 0.4, "colour_CIELAB": {"L*": 87, "a*": 1, "b*": -1, "C*": 2}, "sunlight_absorbed_by_an_opaque_piece_percent": 32, "daylight_through_a_10_nm_film_percent": 14, "width_of_hyperbolic_range_eV": 0.0, "absorption_of_a_small_sphere_in_water_um2_per_um3": {"400 to 700 nm": 10, "700 to 1350 nm": 3.7}, "mean_interband_ε2_from_800_to_2500_nm": 46}, "structure": {"cell": {"a": 8.349, "c": 4.705}, "sites": [["Ba", "1a", 0, 0, 0], ["Mg", "3j", 0.5338, 0.4662, 0], ["Mg", "3k", 0.2079, 0.7921, 0.5], ["In", "1c", "1/3", "2/3", 0], ["In", "3k", 0.7975, 0.2025, 0.5]], "relaxed_in": "r²SCAN", "starting_structure": "a calculated one from the Alexandria database"}, "ground_state": {"method": "r²SCAN", "program": "dft", "energy_above_hull_meV_per_atom": 9, "magnetic_order": "none"}, "notes_on_the_results": {"notes": ["The free electrons' plasma energy is 3.77 eV (3.6 across c and 4.1 along c). The plasmon is given for light polarised along c, where the crystal conducts best. That polarisation's ε₁ first rises through zero at 1.19 eV, but with an ε₂ of 28 that is too damped to count as a plasmon. The lowest zero that is sharp, or has little loss, is the plasmon at 10.95 eV.", "For light polarised along c, the ε₂ of the transitions between bands is already over 1 at 0.3 eV, the lowest energy that is looked at, so no onset is given. A clear window, in which it stays under 1 just above the plasmon, is looked for only where the plasmon lies under 5 eV.", "The absorption of a small sphere of it in water has no strong, clear peak between 0.5 and 5 eV, but rises to 196 μm² per μm³ by 5 eV. The sphere's plasmon needs ε₁ near −3.5 and a small ε₂.", "From 1.09 eV to 1.89 eV, ε₁ is negative for one polarisation and positive for another, and that is the widest of several such stretches. But to count as hyperbolic it has to be larger in size than ε₂ in both, and no such range is 0.05 eV wide. Within that stretch it comes nearest at 1.78 eV, where ε is −11 + 37i across c and 13 + 44i along c."]}, "run_times": {"this_property": ["r²SCAN single point with independent-particle optics (11 atoms, 243 k-points, 146 bands, k·p interpolation between the k-points): 98 s on 4 vCPUs (AMD EPYC)."]}}